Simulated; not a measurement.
{"formula": "Zr3TeCl7", "space_group": "P3m1", "property": "magnetic ground state among collinear orders", "method": {"name": "r²SCAN+rVV10", "program": "dft", "known_error": "On insulators without a U in our tests, it told rightly whether a magnet has a net moment or is an antiferromagnet in 124 of 135, missed measured ordered moments by 0.4 μB on average, and gave an order to 9 of 22 that really have none. Its competing phases and elements may have used any of our builds. Put on one zero, their energies agreed within 0.13 meV per atom in nine of ten, but about one magnetic run in fifty ended in another state."}, "notes": ["The moments are spins alone, and a site's is that within a sphere whose radius is about 0.4 of its atom's shortest bond.", "The values with spin–orbit coupling rest on a further run, with no atom moved and the spins started along c. All the others leave it out.", "Without a U, the gap in r²SCAN+rVV10 of a compound with moments on an open d shell can be several times too narrow."], "caution": "Some of these results are doubtful; see the notes after them.", "structure": {"cell": {"a": 7.306, "c": 6.601}, "sites": [["Zr", "3d", 0.1509, 0.8491, 0], ["Te", "1a", 0, 0, 0.3134], ["Cl", "1b", "1/3", "2/3", 0.7786], ["Cl", "3d", 0.4964, 0.5036, 0.2015], ["Cl", "3d", 0.8341, 0.1659, 0.7661]], "relaxed_in": "r²SCAN+rVV10", "starting_structure": "a calculated one from the Alexandria database"}, "values": {"magnetic_order": "antiferromagnetic", "kind_of_order_is_decided_in_this_method": true, "net_moment_μB_per_formula_unit": 0.0, "site_moments_μB": {"Zr": [0.49, -0.49]}, "with_spin_orbit": {"sizes_of_spin_moments_μB": {"Zr": 0.49}}, "without_it_on_the_same_k_points": {"sizes_of_spin_moments_μB": {"Zr": 0.49}}, "list_of_orders": [{"order": "the ground state's order (spins opposed in 2/3 of the Zr–Zr pairs at 4.02 Å, none at 6.62 Å and 2/3 at 7.32 Å)", "energy_meV_per_magnetic_atom": -0.4}, {"order": "parallel spins", "energy_meV_per_magnetic_atom": 0}, {"order": "spins opposed in 2/3 of the Zr–Zr pairs at 4.02 Å, all at 6.62 Å and 2/3 at 7.32 Å", "energy_meV_per_magnetic_atom": 0.5}, {"order": "spins opposed in none of the Zr–Zr pairs at 4.02 Å, all at 6.62 Å and none at 7.32 Å", "energy_meV_per_magnetic_atom": 0.8}]}, "ground_state": {"method": "r²SCAN+rVV10", "program": "dft", "energy_above_hull_meV_per_atom": 5}, "notes_on_the_results": {"notes": ["By their coarse meshes of k-points, the list's energies can be several meV off.", "Spins are parallel out to 3.31 Å, and opposed in 2/3 of the Zr–Zr pairs at 4.00 Å. The spins form (100) layers 2.9 to 3.5 Å apart, two up and two down.", "This is the lowest state found from 16 collinear starts. The list's distances and energies, per Zr, are from rougher runs with fewer k-points, on the structure relaxed from parallel spins. With the two compared states relaxed and with the full k-points, this state lies 1.0 meV per Zr below parallel spins. The list leaves out further states, from +35 up.", "In its magnetic order, a distortion shifts atoms by up to 0.01 Å, which is averaged out in the structure that is given."]}}